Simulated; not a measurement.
{"material": "amorphous Lu₂Si₂O₇ on 4H-SiC", "family": "amorphous insulators on GaN and silicon carbide", "design": {"channel": "4H-SiC", "host": "Si", "guest": "Lu", "share": 0.5, "nitrogen": 0}, "what": "one cell of amorphous Lu₂Si₂O₇", "formula": "Lu20O70Si20", "method": "Quenched from the melt with the learned potential PET-MAD, which also gave the vibrations, and relaxed with its cell in r²SCAN (our DFT code). The gap with vibrations is from one snapshot, so its difference from the gap at rest is noisy. A gap is at Γ. It passes over one filled level for every 20 anions, and up to as many empty ones that are spread over fewer than ten atoms. The optical permittivity is from r²SCAN in VASP.", "check_against_measurements": {"summary": "Barriers for holes were compared with 18 photoemission values from three groups, mostly of simple oxides on GaN. A change of insulator within one group's values was 0.63 eV off, against 1.03 eV for predicting no change, but among the metal oxides alone it was hardly better than predicting no change. Barriers for electrons failed the same check (1.6 eV off, no better than no change), and oxynitrides, the interface's own dipole and the other properties are unchecked.", "properties": {"barrier for holes": {"bar": "missed, with an error in a change of 0.63 eV, where 0.5 was allowed and predicting no change gives 1.03", "least_change_taken_as_resolved": "0.65 eV"}}, "failed": {"barrier for electrons": "an error in a change of 1.63 eV, against a bar of 0.50 and 1.60 for predicting no change"}}, "known_limit": "Against 12 measured cases on GaN and SiC, ten of this method's conduction edges were within about 0.8 eV, as often high as low. MgO's was about 3 eV too low, and that of an oxide of Al and Ti 1.5 eV too high. So a change in the barrier for electrons between insulators was no better than predicting none.", "caveats": ["By our own rule, a cell is partly crystallised if its cations' strongest Bragg peak is over half a perfect crystal's. Glassy ones have 0.15 to 0.4 of it, and some lie between.", "The hybrid's gaps of these glasses can miss those of real films by about 2 eV either way. Silica's is 9.9 eV against a measured 8.9 (Afanas'ev and Stesmans, 2000), and MgO's barriers on GaN are 2.3 eV for holes and 0.1 for electrons, against a measured 1.2 and 2.8 (Supardan and colleagues, 2019)."], "quench_ps": 13.8, "partly_crystallised": false, "density_g_cm3": 5.487, "optical_permittivity_zz": 2.82, "gap_ev": {"r2scan": 4.564, "hse06": 5.783, "dielectric_dependent_pbe0": 7.54, "dielectric_dependent_pbe0_with_vibrations": 7.256}, "cations": {"Lu": {"anions_around": 6.15, "median_bond_angstrom": 2.238}, "Si": {"anions_around": 4.0, "median_bond_angstrom": 1.627}}, "largest_force_left_ev_angstrom": 0.062, "structure_from_learned_potential": {"lattice_angstrom": [[11.582, 0.0, 0.0], [0.0, 11.582, 0.0], [0.0, 0.0, 11.582]], "sites_fractional": [["O", 0.5203, 0.8873, 0.2316], ["Lu", 0.4831, 0.7656, 0.852], ["O", 0.1675, 0.3274, 0.7218], ["O", 0.925, 0.802, 0.6345], ["Lu", 0.9308, 0.662, 0.783], ["O", 0.7118, 0.2495, 0.2256], ["Lu", 0.886, 0.3772, 0.1605], ["O", 0.1416, 0.1408, 0.1045], ["O", 0.3171, 0.7024, 0.279], ["Si", 0.4852, 0.5704, 0.0275], ["O", 0.4011, 0.3463, 0.7321], ["Si", 0.1436, 0.2651, 0.172], ["O", 0.2764, 0.3152, 0.1492], ["Si", 0.7029, 0.8808, 0.8783], ["O", 0.9173, 0.6953, 0.9609], ["O", 0.0547, 0.3548, 0.1204], ["O", 0.5756, 0.0098, 0.4427], ["Si", 0.6352, 0.5464, 0.7929], ["Lu", 0.1359, 0.7967, 0.3086], ["O", 0.4323, 0.6976, 0.0295], ["O", 0.3752, 0.4868, 0.0349], ["Lu", 0.0759, 0.1323, 0.6967], ["Lu", 0.6708, 0.9026, 0.1248], ["O", 0.7895, 0.2716, 0.4707], ["Si", 0.728, 0.3296, 0.8995], ["O", 0.4099, 0.905, 0.9574], ["O", 0.7759, 0.4136, 0.9989], ["O", 0.5992, 0.9031, 0.7891], ["Lu", 0.528, 0.8307, 0.4126], ["Si", 0.1647, 0.5732, 0.5049], ["O", 0.4777, 0.2524, 0.3017], ["O", 0.8663, 0.5591, 0.1627], ["Si", 0.4707, 0.299, 0.6155], ["O", 0.5392, 0.5743, 0.8952], ["O", 0.1935, 0.646, 0.6252], ["Si", 0.88, 0.6842, 0.2268], ["O", 0.01, 0.9112, 0.4198], ["Si", 0.2805, 0.3786, 0.7912], ["O", 0.6829, 0.4616, 0.3595], ["Si", 0.3729, 0.5946, 0.3493], ["O", 0.6768, 0.7527, 0.4702], ["Lu", 0.5775, 0.3902, 0.2294], ["Si", 0.5341, 0.1718, 0.0059], ["O", 0.0881, 0.1133, 0.5015], ["O", 0.6485, 0.2238, 0.9466], ["O", 0.4755, 0.6459, 0.4264], ["O", 0.7546, 0.0277, 0.231], ["Si", 0.1146, 0.0813, 0.9802], ["Si", 0.1102, 0.9744, 0.4957], ["O", 0.4463, 0.1249, 0.9085], ["O", 0.7862, 0.4741, 0.5546], ["O", 0.2821, 0.5245, 0.4386], ["O", 0.1534, 0.2646, 0.3133], ["Lu", 0.8748, 0.1055, 0.9112], ["O", 0.8128, 0.2595, 0.8123], ["O", 0.6522, 0.4048, 0.8002], ["O", 0.8188, 0.847, 0.8085], ["O", 0.0191, 0.9772, 0.9894], ["O", 0.4598, 0.8597, 0.5769], ["O", 0.7715, 0.7556, 0.1669], ["O", 0.563, 0.3969, 0.5743], ["O", 0.3235, 0.7366, 0.7709], ["O", 0.0002, 0.4973, 0.7385], ["Lu", 0.5683, 0.0027, 0.6256], ["O", 0.6529, 0.7807, 0.9637], ["O", 0.1141, 0.7008, 0.8416], ["Lu", 0.9941, 0.2539, 0.4234], ["Si", 0.3656, 0.0139, 0.8803], ["Lu", 0.7615, 0.6185, 0.0201], ["O", 0.7382, 0.985, 0.9629], ["O", 0.8572, 0.1845, 0.0721], ["O", 0.4754, 0.2926, 0.0561], ["O", 0.3707, 0.9896, 0.7434], ["O", 0.5629, 0.1935, 0.6489], ["O", 0.5554, 0.0796, 0.1053], ["Lu", 0.5814, 0.1063, 0.2927], ["Si", 0.0532, 0.3978, 0.6623], ["Lu", 0.6257, 0.5786, 0.5129], ["Si", 0.7942, 0.4082, 0.4281], ["O", 0.8746, 0.6824, 0.3628], ["O", 0.1019, 0.4506, 0.5387], ["O", 0.9797, 0.2844, 0.6245], ["O", 0.2613, 0.5166, 0.8024], ["O", 0.9097, 0.4111, 0.3499], ["O", 0.9253, 0.1808, 0.277], ["O", 0.5809, 0.617, 0.6894], ["O", 0.2278, 0.911, 0.4463], ["O", 0.5912, 0.54, 0.1097], ["Lu", 0.3269, 0.3295, 0.3639], ["Lu", 0.3718, 0.8299, 0.1335], ["Lu", 0.2924, 0.8624, 0.6305], ["Si", 0.8146, 0.1505, 0.201], ["O", 0.9999, 0.7479, 0.1869], ["O", 0.2813, 0.3202, 0.9193], ["O", 0.1298, 0.9579, 0.6376], ["O", 0.0544, 0.165, 0.8843], ["O", 0.7593, 0.5964, 0.8281], ["O", 0.4177, 0.4799, 0.2821], ["Lu", 0.7248, 0.3067, 0.6389], ["Lu", 0.0588, 0.7983, 0.0172], ["O", 0.7589, 0.9533, 0.6036], ["O", 0.3706, 0.2686, 0.5257], ["Lu", 0.8455, 0.8222, 0.4666], ["Si", 0.2177, 0.6448, 0.767], ["Si", 0.3486, 0.3513, 0.0369], ["Si", 0.8604, 0.9153, 0.6906], ["O", 0.1961, 0.8478, 0.1342], ["O", 0.2325, 0.0369, 0.9187], ["O", 0.9245, 0.0319, 0.7351], ["O", 0.1053, 0.6597, 0.4205]]}, "structure_after_r2scan": {"lattice_angstrom": [[11.782, 0.061, -0.037], [0.061, 11.368, 0.015], [-0.037, 0.015, 11.706]], "sites_fractional": [["O", 0.5186, 0.894, 0.2318], ["Lu", 0.4823, 0.767, 0.8533], ["O", 0.1694, 0.3227, 0.7227], ["O", 0.9221, 0.8014, 0.6326], ["Lu", 0.9327, 0.6626, 0.7819], ["O", 0.7088, 0.2465, 0.2273], ["Lu", 0.8825, 0.3757, 0.1622], ["O", 0.1417, 0.1447, 0.105], ["O", 0.3197, 0.7057, 0.2841], ["Si", 0.4917, 0.5681, 0.0283], ["O", 0.3992, 0.3422, 0.7329], ["Si", 0.1428, 0.2709, 0.1723], ["O", 0.2711, 0.3248, 0.1482], ["Si", 0.7017, 0.8814, 0.8733], ["O", 0.9212, 0.6938, 0.9583], ["O", 0.0494, 0.3592, 0.1249], ["O", 0.5885, 0.0077, 0.4393], ["Si", 0.6378, 0.5502, 0.7945], ["Lu", 0.135, 0.7963, 0.308], ["O", 0.4448, 0.7003, 0.0349], ["O", 0.3785, 0.4903, 0.0318], ["Lu", 0.0764, 0.1291, 0.6987], ["Lu", 0.665, 0.9031, 0.1168], ["O", 0.7904, 0.2696, 0.4745], ["Si", 0.7275, 0.3297, 0.8993], ["O", 0.4079, 0.9053, 0.9599], ["O", 0.78, 0.4141, 0.9956], ["O", 0.5976, 0.9033, 0.786], ["Lu", 0.5294, 0.8301, 0.4101], ["Si", 0.1662, 0.5723, 0.5044], ["O", 0.474, 0.247, 0.3009], ["O", 0.8675, 0.5606, 0.162], ["Si", 0.4702, 0.299, 0.6177], ["O", 0.5444, 0.5743, 0.8975], ["O", 0.1948, 0.6481, 0.6223], ["Si", 0.8796, 0.6888, 0.2239], ["O", 0.0092, 0.9094, 0.4215], ["Si", 0.2805, 0.3751, 0.7916], ["O", 0.6784, 0.4603, 0.3647], ["Si", 0.3735, 0.5944, 0.3537], ["O", 0.6764, 0.7534, 0.4746], ["Lu", 0.5752, 0.3877, 0.235], ["Si", 0.5317, 0.1735, 0.0031], ["O", 0.0875, 0.1134, 0.5028], ["O", 0.6422, 0.2318, 0.9485], ["O", 0.4753, 0.6439, 0.4306], ["O", 0.7529, 0.0212, 0.2283], ["Si", 0.1169, 0.0853, 0.9812], ["Si", 0.1088, 0.972, 0.496], ["O", 0.4466, 0.1262, 0.9056], ["O", 0.7827, 0.4746, 0.556], ["O", 0.2838, 0.5243, 0.4412], ["O", 0.1517, 0.2655, 0.3121], ["Lu", 0.8797, 0.1029, 0.9157], ["O", 0.8087, 0.2529, 0.8151], ["O", 0.6552, 0.4062, 0.7984], ["O", 0.8154, 0.8452, 0.8046], ["O", 0.0251, 0.9779, 0.9903], ["O", 0.4568, 0.8699, 0.5685], ["O", 0.7725, 0.7584, 0.1601], ["O", 0.5615, 0.398, 0.58], ["O", 0.3257, 0.7343, 0.7687], ["O", 0.0046, 0.4976, 0.7358], ["Lu", 0.5748, 0.002, 0.6199], ["O", 0.6544, 0.7804, 0.9591], ["O", 0.1157, 0.7033, 0.8362], ["Lu", 0.9931, 0.2546, 0.4228], ["Si", 0.3635, 0.0156, 0.882], ["Lu", 0.7673, 0.619, 0.0166], ["O", 0.7379, 0.987, 0.9568], ["O", 0.854, 0.1816, 0.0758], ["O", 0.4682, 0.289, 0.0608], ["O", 0.3633, 0.9861, 0.7482], ["O", 0.5626, 0.1913, 0.6498], ["O", 0.558, 0.0769, 0.0984], ["Lu", 0.5781, 0.0992, 0.2869], ["Si", 0.0572, 0.3955, 0.6617], ["Lu", 0.6236, 0.5779, 0.5197], ["Si", 0.7913, 0.408, 0.4306], ["O", 0.8709, 0.6896, 0.3583], ["O", 0.1063, 0.4478, 0.5396], ["O", 0.9826, 0.2827, 0.6247], ["O", 0.2597, 0.5155, 0.8004], ["O", 0.9031, 0.4123, 0.3515], ["O", 0.9199, 0.177, 0.2809], ["O", 0.5804, 0.6228, 0.6936], ["O", 0.2242, 0.9104, 0.4441], ["O", 0.5947, 0.5311, 0.1097], ["Lu", 0.3261, 0.3264, 0.3638], ["Lu", 0.3714, 0.8301, 0.1356], ["Lu", 0.2948, 0.863, 0.6279], ["Si", 0.8119, 0.1467, 0.2034], ["O", 0.9986, 0.751, 0.1862], ["O", 0.2815, 0.3202, 0.9205], ["O", 0.1295, 0.9531, 0.6358], ["O", 0.0543, 0.1682, 0.8854], ["O", 0.7612, 0.5987, 0.8262], ["O", 0.4165, 0.479, 0.2845], ["Lu", 0.7237, 0.3031, 0.6401], ["Lu", 0.0619, 0.7941, 0.0173], ["O", 0.7618, 0.9612, 0.6056], ["O", 0.3742, 0.2685, 0.5254], ["Lu", 0.8416, 0.8274, 0.465], ["Si", 0.2181, 0.6461, 0.7633], ["Si", 0.3462, 0.3538, 0.0376], ["Si", 0.8607, 0.9161, 0.6909], ["O", 0.1973, 0.8426, 0.134], ["O", 0.2347, 0.0435, 0.9232], ["O", 0.9281, 0.0288, 0.7395], ["O", 0.1047, 0.655, 0.4166]]}, "run_times": ["r²SCAN and HSE06 on the channel's crystal in our DFT code (8 atoms): 8 s on 16 vCPUs (Intel Xeon).", "melt, quench and vibrations of the glass with PET-MAD, 6 runs (110 atoms): 1,744 to 3,877 s each on 4 vCPUs (AMD EPYC).", "r²SCAN relaxation of the glass in our DFT code, 6 runs (110 atoms): 116 to 485 s each on 16 vCPUs (AMD EPYC, Intel Xeon).", "levels of the glass in our DFT code, once with HSE06 and twice with dielectric-dependent PBE0, 6 runs (110 atoms): 393 to 853 s each on 16 vCPUs (AMD EPYC, Intel Xeon).", "melt and quench of the insulator on the channel with PET-MAD, 10 runs (279 atoms): 1,204 to 2,009 s each on 16 vCPUs (AMD EPYC).", "r²SCAN relaxation of the stack in our DFT code, 10 runs (375 atoms): 224 to 654 s each on 16 vCPUs (AMD EPYC, Intel Xeon)."]}